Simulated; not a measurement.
{"formula": "Zr2SnSiTe2", "space_group": "P-4m2", "property": "Mössbauer parameters", "of": {"nucleus": "119Sn"}, "method": {"name": "r²SCAN", "program": "dft", "known_error": "In our tests its isomer shifts missed 27 measured ones by 0.12 mm/s on average, and its splittings were typically a quarter off, and too large for tin(II)."}, "notes": ["The parameters are for atoms at rest. Velocities are for the γ ray of 23.87 keV. The splitting has the sign of eQVzz, for the excited level's tabulated quadrupole moment Q of −132 mb (Stone, IAEA, INDC(NDS)-0833, 2021).", "The isomer shift is against CaSnO₃ or SnO₂, from the density at the nucleus by a straight line that is fitted to the measured shifts of 27 sites. How well it ranks similar crystals hasn't been tested.", "Spin–orbit coupling is left out, which can move the gradients at and beside Sn and Te. In our tests it moved some heavy elements' by next to nothing, and Bi's in Bi₂Se₃ by over half."], "structure": {"cell": {"a": 3.946, "c": 8.782}, "sites": [["Zr", "2g", 0, 0.5, 0.2531], ["Sn", "1a", 0, 0, 0], ["Si", "1b", 0.5, 0.5, 0], ["Te", "2g", 0, 0.5, 0.6224]], "relaxed_in": "r²SCAN", "starting_structure": "a calculated one from the Open Quantum Materials Database"}, "values": {"sites": {"Sn": {"isomer_shift_mm_per_s": 1.77, "quadrupole_splitting_mm_per_s": 1.88, "Vzz_1e21_V_per_m2": -22.6, "asymmetry": 0, "Vzz_axis": "along c"}}}, "ground_state": {"method": "r²SCAN", "program": "dft", "energy_above_hull_meV_per_atom": 55, "magnetic_order": "none"}, "notes_on_the_results": {"notes": ["By Löwdin's projections, Sn's valence shell holds 1.31 s and 2.77 p electrons, of which the p orbital along the axis of Vzz holds 1.14 electrons, and the two across it 0.82 each on average. These counts move charge from anions to cations, so they compare only between sites with like neighbours, and to about 0.03 electron. In our tests such counts followed large changes of a gradient, but not always those of about 10%. In a few test crystals an s electron was worth about +3.6 mm/s of shift, and a p electron −0.4."]}, "run_times": {"this_property": ["r²SCAN single point with electric field gradients (6 atoms, 2,890 k-points): 14 s on 16 vCPUs (AMD EPYC).", "r²SCAN single point with electric field gradients (6 atoms, 1,280 k-points): 27 s on 4 vCPUs (AMD EPYC).", "r²SCAN single point (6 atoms, 648 k-points): 13 s on 4 vCPUs (AMD EPYC).", "Together these used 6.4 vCPU-minutes."]}}